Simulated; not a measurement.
{"formula": "Sr3Pt4As4", "space_group": "Pmmm", "property": "optical response and colour of a metal", "method": {"name": "r²SCAN", "program": "dft", "known_error": "In our tests on 21 metals, its reflectance near 633 nm missed the measured one by 4 percentage points in the median, but by 19 to 28 in copper, TiN and AuAl₂, and in an earlier test by 38 in VN."}, "notes": ["The spectrum is that of independent particles, without local fields or spin–orbit coupling. The free electrons' damping isn't calculated, but taken as 0.1 eV. The transitions between bands are smeared by 0.1 eV, and their lifetimes, which would smooth peaks and dips, are left out.", "A reflectance is a flat surface's at normal incidence, and the colour is that of its mirror reflection in daylight. They and ε are means over polarisations. The film is free-standing and has that mean ε, and the sunlight is AM1.5G. The sphere is far smaller than the wavelength, and a value for a range is a mean over photon energy.", "The lowest plasmon is taken as the first energy at which ε₁ rises through zero with an ε₂ under 2, or under 5 if that zero is sharp. The strongest peak of energy loss can lie far higher. Over 8 eV ε₁ often grazes zero, so the plasmon can be many eV wide, and another zero could have counted. Its energy hasn't been tested against measurement."], "structure": {"cell": {"a": 4.333, "b": 4.338, "c": 12.642}, "sites": [["Sr", "1a", 0, 0, 0], ["Sr", "2r", 0, 0.5, 0.3003], ["Pt", "1c", 0, 0, 0.5], ["Pt", "1h", 0.5, 0.5, 0.5], ["Pt", "2s", 0.5, 0, 0.1905], ["As", "2s", 0.5, 0, 0.3844], ["As", "2t", 0.5, 0.5, 0.1031]], "relaxed_in": "r²SCAN", "starting_structure": "a calculated one from the Open Quantum Materials Database"}, "values": {"unscreened_plasma_energy_of_free_electrons_eV": 3.03, "least_unscreened_plasma_energy_over_polarisations_eV": 2.48, "polarisation_of_plasmon_and_onset": "along b", "lowest_plasmon_eV": 13.68, "interband_onset_eV": null, "reflectance_percent": {"450 nm": 36, "550 nm": 39, "633 nm": 43, "650 nm": 44}, "permittivity_at_633_nm": {"ε1": -0.5, "ε2": 11}, "interband_ε2": {"0.5 eV": 41, "0.75 eV": 32, "1 eV": 18, "1.25 eV": 16, "1.5 eV": 17, "2 eV": 10, "3 eV": 8.5, "5 eV": 7.0}, "plasmonic_quality_−ε1/ε2_at_633_nm": 0.05, "colour_CIELAB": {"L*": 69, "a*": 2, "b*": 4, "C*": 4}, "sunlight_absorbed_by_an_opaque_piece_percent": 54, "daylight_through_a_10_nm_film_percent": 43, "width_of_hyperbolic_range_eV": 0.0, "absorption_of_a_small_sphere_in_water_um2_per_um3": {"400 to 700 nm": 18, "700 to 1350 nm": 8.3}, "mean_interband_ε2_from_800_to_2500_nm": 24}, "ground_state": {"method": "r²SCAN", "program": "dft", "energy_above_hull_meV_per_atom": 40, "magnetic_order": "none"}, "notes_on_the_results": {"notes": ["The free electrons' plasma energy is 3.03 eV (2.5 along a, 3.7 along b and 2.8 along c). The plasmon is given for light polarised along b, where the crystal conducts best. That polarisation's ε₁ first rises through zero at 2.37 eV, but with an ε₂ of 9.1 that is too damped to count as a plasmon. The lowest zero that is sharp, or has little loss, is the plasmon at 13.68 eV.", "For light polarised along b, the ε₂ of the transitions between bands is already over 1 at 0.3 eV, the lowest energy that is looked at, so no onset is given. A clear window, in which it stays under 1 just above the plasmon, is looked for only where the plasmon lies under 5 eV.", "At 633 nm, by axis, ε is 4.3 + 5.2i along a, −2.8 + 12i along b and −3.0 + 15i along c. Depending on the polarisation, it reflects 25% along a, 51% along b and 53% along c, a contrast of 29 points by the unrounded values.", "The absorption of a small sphere of it in water has no strong, clear peak between 0.5 and 5 eV, but rises to 49 μm² per μm³ by 5 eV. The sphere's plasmon needs ε₁ near −3.5 and a small ε₂.", "From 6.11 eV to 8 eV, the highest that is looked at, ε₁ is negative for one polarisation and positive for another, and that is the widest of several such stretches. But to count as hyperbolic it has to be larger in size than ε₂ in both, and no such range is 0.05 eV wide. Within that stretch it comes nearest at 7.15 eV, where ε is 1.1 + 7.1i along a, 0.01 + 5.7i along b and −0.87 + 5.7i along c."]}, "run_times": {"this_property": ["r²SCAN single point with independent-particle optics (11 atoms, 270 k-points, 135-point k-mesh for the optics, 186 bands, k·p interpolation between the k-points): 2.2 min on 4 vCPUs (AMD EPYC)."]}}